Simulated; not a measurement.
{"formula": "Cs2NaScF6", "space_group": "Fm-3m", "property": "band gap", "method": {"name": "HSE06, without phonons or spin–orbit coupling, but for the values that name the coupling", "program": "dft"}, "notes": ["HSE06's band edges were sought on its k-mesh, at points where the ground state's bands lie at or near their edges, and where its own levels pointed to a narrower gap. So a place that symmetry doesn't fix is usually taken from those bands, and is only rough.", "Coordinates of k are in the reciprocal axes of the conventional cell."], "values": {"band_gap_eV": 9.44, "gap_type": "indirect, but nearly direct", "valence_top_at": "near k = (0.37, 0.37, 0)", "conduction_bottom_at": "Γ", "least_direct_gap_eV": 9.46, "least_direct_gap_at": "near k = (0.08, 0.08, 0)", "band_gap_with_spin_orbit_eV": 9.38}, "structure": {"cell": {"a": 8.823}, "sites": [["Cs", "8c", 0.25, 0.25, 0.25], ["Na", "4a", 0, 0, 0], ["Sc", "4b", 0.5, 0.5, 0.5], ["F", "24e", 0.2697, 0, 0]], "relaxed_in": "r²SCAN", "starting_structure": "a calculated one from the Materials Project"}, "ground_state": {"method": "r²SCAN", "program": "dft", "energy_above_hull_meV_per_atom": 0, "band_gap_eV": 7.68, "magnetic_order": "none"}, "notes_on_the_results": {"notes": ["The gap with spin–orbit coupling is HSE06's, less the 0.06 eV that the coupling takes from the gap in r²SCAN on this structure."], "on_the_method": {"known_error": "In our tests on 19 halides to which it gave over 6 eV, HSE06 was 2 eV narrower than the measured gap on average."}}, "run_times": {"this_property": ["HSE06 single point with band energies (10 atoms, 3×3×3 k-mesh, bands at 6 k-points): 10 s on 16 vCPUs (AMD EPYC).", "r²SCAN+SOC single point with band energies (10 atoms, 4×4×4 k-mesh, with a search for the band edges over many further k-points): 7 s on 16 vCPUs (AMD EPYC).", "Together these used 4.5 vCPU-minutes.", "Of these, the runs added for a study of the band edges with spin–orbit coupling (methods run: r²SCAN+SOC) used 1.9 vCPU-minutes.", "A calculation may also rest on runs that weren't added for it."]}}